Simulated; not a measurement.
{"material": "amorphous SiO₂/largely crystalline HfO₂ with an oxide layer of 50% Ac and 50% P", "family": "dipole layers between amorphous silica and largely crystalline hafnia", "design": {"dopant": "P", "codopant": "Ac", "share": 50}, "added_cations_1e14_per_cm2": {"Ac": 3.63, "P": 3.63}, "method": "Learned potentials made this structure. NEP89 quenched the two films, and PET-MAD relaxed them, and then, with every mass set to 25 u, melted the middle of the stack at 5000 K, held it at 3200 K for 4.5 ps, cooled it to 1400 K in 9 ps and then to 100 K, and relaxed it. r²SCAN at 500 eV (PAW, Γ point, dipole correction) then relaxed it for up to 12 steps, towards 0.12 eV/Å. Atoms tagged 0 stayed where the potentials put them, and those tagged 2 moved as one body. The undoped stacks' and crystalline oxides' values were calculated beforehand in the DFT code, with the same PAW files. A threshold shift is the vacuum step of a blank, which is the same stack with a layer of HfO₂, less this stack's. In trials with P alone, no chain of bonds joined the silica to the hafnia in 3 of 16 cells. The shift of such a cell is that of two separate faces with the oxide between them, and not of a bonded gate stack.", "check_against_measurements": "This method missed its check: for six elements, differences between mean shifts were 0.32 V off, where 0.25 was allowed and predicting no change gives 0.44. That supports a large change's direction, and not its size. The other quantities are unchecked. No measured shift was compared for Ac. No measured shift was compared for P.", "limits": "There is no silicon channel, gate metal or fixed charge, and the layer was put at the interface by hand. The potentials have no explicit long-range electrostatics. PET-MAD's energies favour large dipoles more than r²SCAN's do, so it probably exaggerates differences between layers. The slab's free faces can set its gap. The melt's height is fixed by an assumed volume for each oxide, which the added thickness mostly repeats.", "note": "This is one small glass. Its step scatters from glass to glass by 0.6 to 1.2 V, depending on the layer, so only the mean of many is a prediction. A state's shares are as the DFT code divides it among the atoms, and another division would give other shares.", "zero_of_the_shifts": "The blank only adds HfO₂ to HfO₂, which should shift nothing, yet its vacuum step lies 0.26 ± 0.05 V from that of the stack with no layer, for an unknown cause. So the zero of these shifts is unsure by about that much, and those from the blank were mostly more negative than the measured ones.", "threshold_shift_of_all_cells_V": {"mean": -0.328, "standard_error": 0.091, "cells": 127, "mean_from_the_stack_with_no_layer": -0.067}, "r2SCAN": {"vacuum_step_hafnia_less_silica_eV": 2.072, "slab_gap_eV": 1.606, "highest_filled_state_shares": {"Si": 0.0, "O": 0.96, "Hf": 0.04, "P": 0.0, "Ac": 0.0}, "lowest_empty_state_shares": {"Si": 0.38, "O": 0.62, "Hf": 0.0, "P": 0.0, "Ac": 0.0}, "threshold_shift_V": -3.545, "largest_force_left_eV_per_angstrom": 0.089, "dopants": {"Ac": {"effective_coordination_number": 6.11, "oxygen_bond_angstrom": 2.569, "share_of_its_oxygens_on_Si": 0.04, "share_of_its_oxygens_on_Hf": 0.65}, "P": {"effective_coordination_number": 3.89, "oxygen_bond_angstrom": 1.539, "share_of_its_oxygens_on_Si": 0.13, "share_of_its_oxygens_on_Hf": 0.33}}, "Si_O_Si_bridges": 46, "oxygens_on_one_Si": 3, "O_O_bonds": 0}, "structure_from_the_learned_potentials": {"cell_angstrom": [10.5, 10.5, 30.0], "elements": "Si Si O O O O O Si O O Si O O O Si O O O Si O O Si Si O O O O Si O O O O Si O Si O Si O Si O O O O O Si O Si Si Si O O Si Si O O O O O O Si O O O O O Si O Si Si O Si O O O O Hf O Hf Hf Hf O O O O O O Hf Hf Hf O O O Hf Hf Hf O O O O O Hf O O O O Hf Hf O O Hf O Hf O O O Hf Hf O O O Hf Hf O O Hf O Hf Hf O Hf O Hf O O O O O O O O O O O O O O P O Ac O P O O O Ac O O O O O O P O Ac O P Ac O", "tags": "000111010100000011001001000110110001111011011111100000000101101100010110222122122112112112122112112122221111222212121212121111222122111111112222111111111111111111111111", "positions_angstrom": [[7.484, 8.54, 6.107], [7.099, 0.85, 6.096], [1.597, 6.34, 5.765], [6.566, 1.04, 12.463], [5.388, 4.034, 11.914], [8.589, 0.189, 11.243], [4.735, 9.194, 8.774], [1.848, 8.817, 11.547], [6.748, 2.186, 5.229], [9.848, 3.007, 11.356], [2.865, 2.581, 6.232], [6.34, 3.605, 7.34], [8.898, 7.745, 6.154], [1.711, 3.65, 5.796], [1.023, 4.974, 6.406], [5.766, 0.5, 6.996], [2.811, 4.832, 12.21], [7.994, 4.739, 11.831], [5.43, 6.338, 5.871], [4.28, 2.982, 5.592], [7.214, 2.546, 10.532], [6.027, 9.98, 8.246], [9.657, 0.68, 7.926], [1.633, 1.496, 13.804], [5.428, 6.012, 7.486], [2.886, 7.628, 7.722], [1.308, 4.886, 8.009], [3.83, 3.718, 11.596], [1.615, 6.127, 10.22], [9.919, 5.189, 6.215], [6.536, 0.222, 9.642], [0.179, 5.399, 12.296], [6.574, 5.019, 8.123], [10.076, 2.051, 8.72], [5.82, 3.424, 5.799], [0.58, 0.796, 10.741], [7.193, 0.968, 10.939], [3.46, 2.188, 12.0], [1.671, 5.926, 11.869], [6.456, 7.503, 5.441], [1.478, 3.161, 9.988], [9.747, 5.103, 9.88], [7.07, 8.876, 7.655], [2.031, 7.416, 12.402], [6.753, 4.027, 11.035], [6.474, 4.9, 9.703], [9.55, 4.596, 11.441], [2.883, 0.984, 13.018], [9.948, 10.128, 10.597], [3.097, 2.569, 7.832], [2.08, 8.963, 5.636], [1.762, 10.338, 6.466], [2.645, 7.499, 6.117], [8.332, 1.097, 7.116], [2.472, 10.2, 7.91], [7.482, 9.965, 5.296], [10.321, 6.966, 8.165], [2.527, 8.689, 10.089], [4.007, 6.961, 5.428], [0.456, 5.869, 9.162], [2.543, 10.067, 12.257], [2.395, 1.121, 5.711], [9.6, 9.967, 9.011], [3.786, 4.007, 9.92], [0.201, 0.15, 6.796], [9.241, 6.435, 7.044], [7.943, 5.784, 7.736], [0.177, 2.247, 10.218], [3.154, 8.936, 8.644], [0.204, 8.89, 11.307], [2.59, 3.589, 8.962], [5.884, 4.93, 5.143], [5.554, 4.146, 22.84], [5.556, 7.647, 22.834], [8.081, 0.653, 23.035], [0.851, 7.669, 20.339], [8.078, 7.651, 23.032], [4.297, 0.647, 24.418], [9.492, 7.892, 17.403], [9.547, 4.149, 24.43], [2.827, 7.644, 23.025], [6.828, 4.047, 18.512], [4.957, 6.805, 16.872], [0.306, 0.66, 22.836], [1.353, 5.808, 21.228], [0.701, 7.597, 18.315], [4.298, 4.145, 24.423], [8.52, 0.201, 18.488], [0.574, 0.792, 20.609], [5.587, 2.399, 24.797], [10.241, 4.06, 15.452], [0.303, 4.147, 22.847], [9.547, 7.65, 24.418], [6.269, 4.236, 20.479], [9.952, 4.831, 21.081], [3.148, 2.393, 24.852], [1.276, 9.442, 21.155], [8.805, 1.928, 17.37], [0.339, 9.402, 24.781], [9.272, 1.349, 19.931], [1.715, 9.398, 23.313], [0.305, 7.646, 22.836], [2.831, 0.65, 23.027], [3.148, 9.395, 24.839], [1.953, 10.015, 16.399], [7.705, 7.792, 20.239], [5.689, 8.442, 17.645], [6.272, 2.313, 21.089], [8.397, 5.905, 24.851], [9.55, 0.651, 24.421], [5.558, 0.657, 22.838], [1.711, 2.397, 23.326], [9.487, 6.659, 20.45], [5.586, 9.398, 24.785], [4.069, 1.327, 19.447], [6.963, 5.899, 23.323], [5.46, 0.43, 20.552], [8.078, 4.15, 23.043], [0.155, 4.032, 19.451], [3.148, 5.9, 24.849], [4.336, 7.508, 20.914], [6.966, 9.402, 23.322], [1.58, 2.369, 21.238], [9.313, 9.017, 19.437], [3.026, 0.586, 17.778], [7.634, 7.628, 18.037], [4.296, 7.644, 24.413], [1.711, 5.894, 23.325], [8.4, 9.4, 24.849], [8.849, 3.506, 18.573], [0.337, 5.902, 24.797], [6.963, 2.401, 23.328], [1.314, 0.772, 18.806], [8.349, 3.849, 20.495], [4.262, 9.447, 21.108], [3.932, 9.267, 18.081], [7.043, 6.024, 21.216], [9.313, 9.75, 16.821], [7.057, 9.401, 21.214], [5.733, 7.677, 19.547], [8.399, 2.4, 24.857], [5.587, 5.898, 24.79], [0.339, 2.397, 24.8], [2.827, 4.146, 23.04], [10.174, 6.683, 15.821], [3.593, 4.234, 15.339], [4.986, 0.165, 15.223], [6.506, 0.408, 14.839], [2.675, 4.012, 19.781], [4.132, 3.728, 17.71], [2.96, 3.908, 16.684], [5.023, 9.2, 15.628], [2.119, 5.064, 17.257], [8.629, 1.359, 13.994], [2.557, 7.642, 16.802], [6.586, 10.329, 18.716], [2.756, 7.318, 19.767], [8.076, 5.418, 15.254], [4.574, 1.088, 16.342], [9.181, 5.185, 17.457], [4.177, 0.471, 13.938], [9.455, 5.269, 15.893], [2.172, 2.557, 16.781], [5.968, 4.603, 16.212], [4.528, 5.27, 20.529], [7.148, 1.539, 13.892], [0.165, 1.41, 15.607], [6.55, 2.846, 14.296]]}, "structure_after_r2SCAN": {"cell_angstrom": [10.5, 10.5, 30.0], "elements": "Si Si O O O O O Si O O Si O O O Si O O O Si O O Si Si O O O O Si O O O O Si O Si O Si O Si O O O O O Si O Si Si Si O O Si Si O O O O O O Si O O O O O Si O Si Si O Si O O O O Hf O Hf Hf Hf O O O O O O Hf Hf Hf O O O Hf Hf Hf O O O O O Hf O O O O Hf Hf O O Hf O Hf O O O Hf Hf O O O Hf Hf O O Hf O Hf Hf O Hf O Hf O O O O O O O O O O O O O O P O Ac O P O O O Ac O O O O O O P O Ac O P Ac O", "tags": "000111010100000011001001000110110001111011011111100000000101101100010110222122122112112112122112112122221111222212121212121111222122111111112222111111111111111111111111", "positions_angstrom": [[7.484, 8.54, 6.107], [7.099, 0.85, 6.096], [1.597, 6.34, 5.765], [6.302, 0.843, 12.335], [5.346, 4.101, 11.862], [8.522, 0.145, 11.21], [4.735, 9.194, 8.774], [1.809, 8.841, 11.518], [6.748, 2.186, 5.229], [9.836, 3.013, 11.363], [2.865, 2.581, 6.232], [6.34, 3.605, 7.34], [8.898, 7.745, 6.154], [1.711, 3.65, 5.796], [1.023, 4.974, 6.406], [5.766, 0.5, 6.996], [2.808, 4.895, 12.174], [7.982, 4.767, 11.809], [5.43, 6.338, 5.871], [4.28, 2.982, 5.592], [7.191, 2.524, 10.614], [6.027, 9.98, 8.246], [9.657, 0.68, 7.926], [1.362, 1.591, 13.512], [5.428, 6.012, 7.486], [2.886, 7.628, 7.722], [1.308, 4.886, 8.009], [3.798, 3.758, 11.578], [1.605, 6.146, 10.204], [9.919, 5.189, 6.215], [6.541, 0.253, 9.575], [0.166, 5.441, 12.271], [6.574, 5.019, 8.123], [10.076, 2.051, 8.72], [5.82, 3.424, 5.799], [0.523, 0.777, 10.703], [7.122, 0.93, 10.943], [3.388, 2.232, 11.882], [1.654, 5.96, 11.861], [6.456, 7.503, 5.441], [1.455, 3.149, 9.968], [9.74, 5.085, 9.878], [7.07, 8.876, 7.655], [1.995, 7.454, 12.381], [6.743, 4.024, 11.065], [6.5, 4.855, 9.685], [9.538, 4.599, 11.471], [2.703, 1.077, 12.921], [9.893, 10.114, 10.582], [3.097, 2.569, 7.832], [2.08, 8.963, 5.636], [1.762, 10.338, 6.466], [2.645, 7.499, 6.117], [8.332, 1.097, 7.116], [2.472, 10.2, 7.91], [7.482, 9.965, 5.296], [10.321, 6.966, 8.165], [2.508, 8.672, 10.064], [4.007, 6.961, 5.428], [0.437, 5.864, 9.178], [2.477, 10.119, 12.159], [2.395, 1.121, 5.711], [9.562, 9.956, 8.982], [3.759, 4.069, 9.886], [0.201, 0.15, 6.796], [9.241, 6.435, 7.044], [7.943, 5.784, 7.736], [0.156, 2.247, 10.236], [3.154, 8.936, 8.644], [0.166, 8.866, 11.242], [2.576, 3.583, 8.97], [5.884, 4.93, 5.143], [4.896, 3.99, 22.51], [4.898, 7.49, 22.504], [7.423, 0.496, 22.705], [0.274, 7.514, 20.024], [7.42, 7.494, 22.702], [3.639, 0.49, 24.088], [8.892, 7.748, 17.086], [8.889, 3.992, 24.1], [2.169, 7.487, 22.695], [6.269, 3.825, 18.236], [4.384, 6.72, 16.512], [-0.351, 0.503, 22.506], [0.764, 5.65, 20.895], [0.09, 7.508, 18.016], [3.641, 3.988, 24.093], [7.918, 0.054, 18.081], [-0.066, 0.642, 20.26], [4.929, 2.242, 24.468], [9.72, 4.02, 14.85], [-0.355, 3.99, 22.517], [8.889, 7.493, 24.088], [5.695, 4.071, 20.175], [9.383, 4.683, 20.709], [2.49, 2.236, 24.522], [0.65, 9.298, 20.82], [8.256, 1.755, 16.961], [-0.319, 9.244, 24.451], [8.675, 1.269, 19.486], [1.058, 9.24, 22.983], [-0.353, 7.489, 22.506], [2.173, 0.493, 22.697], [2.49, 9.238, 24.509], [1.465, 10.003, 16.032], [7.108, 7.646, 19.938], [5.14, 8.309, 17.355], [5.727, 2.142, 20.798], [7.74, 5.748, 24.521], [8.893, 0.494, 24.091], [4.9, 0.5, 22.508], [1.053, 2.24, 22.996], [8.899, 6.517, 20.087], [4.929, 9.241, 24.455], [3.488, 1.238, 19.182], [6.305, 5.742, 22.993], [4.865, 0.282, 20.26], [7.421, 3.993, 22.714], [-0.451, 3.952, 19.021], [2.491, 5.743, 24.519], [3.737, 7.333, 20.581], [6.308, 9.244, 22.992], [0.872, 2.237, 20.898], [8.664, 8.91, 19.094], [2.514, 0.442, 17.502], [7.047, 7.41, 17.705], [3.638, 7.487, 24.083], [1.053, 5.737, 22.996], [7.742, 9.243, 24.52], [8.259, 3.262, 18.265], [-0.32, 5.745, 24.467], [6.305, 2.244, 22.998], [0.765, 0.65, 18.49], [7.785, 3.7, 20.193], [3.669, 9.281, 20.754], [3.361, 9.114, 17.757], [6.446, 5.873, 20.888], [8.738, 9.572, 16.459], [6.442, 9.256, 20.894], [5.156, 7.529, 19.238], [7.741, 2.242, 24.527], [4.929, 5.741, 24.46], [-0.319, 2.24, 24.47], [2.17, 3.989, 22.71], [9.645, 6.534, 15.574], [3.233, 3.999, 15.0], [4.712, 0.164, 15.131], [6.25, 0.418, 14.792], [2.087, 3.824, 19.407], [3.692, 3.718, 17.421], [2.572, 3.776, 16.35], [4.715, 9.173, 15.362], [1.63, 4.905, 16.808], [8.335, 1.278, 13.747], [1.978, 7.454, 16.535], [6.002, 10.167, 18.372], [2.165, 7.171, 19.416], [7.578, 5.459, 14.68], [4.264, 1.004, 16.284], [8.419, 4.801, 16.886], [3.974, 0.617, 13.851], [8.882, 5.142, 15.403], [1.808, 2.412, 16.539], [5.591, 4.588, 15.982], [3.956, 5.115, 20.181], [6.859, 1.458, 13.756], [-0.206, 1.313, 15.377], [6.259, 2.789, 14.02]]}, "run_times": ["melt and quench of 2 cells with the learned potential PET-MAD, 64 runs (168 atoms): 2,144 to 7,727 s each on 4 vCPUs (AMD EPYC, Intel Xeon).", "r²SCAN relaxation, 127 runs (168 atoms): 392 to 2,006 s each on 16 vCPUs (AMD EPYC, Intel Xeon).", "HSE06 single point, 4 runs (168 atoms): 931 to 1,715 s each on 16 vCPUs (AMD EPYC, Intel Xeon)."]}